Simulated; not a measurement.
{"formula": "Sc3CoIr2", "space_group": "Cmmm", "property": "magnetocrystalline anisotropy and orbital moments", "method": {"name": "r²SCAN with spin–orbit coupling, in the projected form, by second variation, summed by tetrahedra", "program": "dft", "known_error": "On 20 ferromagnetic metals in our tests, given their measured structures and orders, it had the measured easy direction for 16 and the anisotropy constant within a factor of two for 10, but another order can reverse its sign. r²SCAN has no unique form for spins that can tilt. On 60 random magnets with small cells, in the DFT code but with smearing, older PAW data and coarser k-meshes, the spin–orbit part in its multicollinear form, which we trust less, differed from the projected form's by a median of 21%, and had the other sign for 6. In the projected form, second variation came within 10% of self-consistent runs for 56 of the 58 of those that had both."}, "notes": ["With so heavy an element, second variation can be a third off a self-consistent result.", "The anisotropy is for 0 K, and includes the dipolar energy. We haven't tested the orbital moments against measurements.", "An element's sites are numbered as they come in the structure.", "The remaining notes are on the crystal's structure and ground state.", "r²SCAN puts the magnetic metals Cr, Fe and Co too low in energy beside many of their compounds, so one that has been made can seem unstable, most of all where that element is among its competing phases.", "r²SCAN can give a metal moments that are too large, or that the real one lacks, and can choose the wrong order."], "caution": "The crystal's structure or ground state is in some doubt; see the notes after the results.", "structure": {"cell": {"a": 4.506, "b": 13.513, "c": 6.407}, "sites": [["Sc", "4k", 0, 0, 0.247], ["Sc", "8n", 0, 0.3318, 0.2451], ["Co", "4i", 0, 0.1667, 0], ["Ir", "2b", 0.5, 0, 0], ["Ir", "2c", 0.5, 0, 0.5], ["Ir", "4j", 0, 0.1663, 0.5]], "relaxed_in": "r²SCAN", "starting_structure": "a calculated one from the Alexandria database"}, "values": {"anisotropy_constant_MJ_per_m3": 0.29, "anisotropy_energy_meV_per_magnetic_atom": 0.18, "easy_axis": "a", "hard_axis": "c", "direction_is_clear_of_the_k_point_error": true, "orbital_moments_μB": {"spins along a": {"Sc1": -0.007, "Sc2": -0.008, "Co": 0.039, "Ir1": 0.022, "Ir2": 0.008, "Ir3": 0.013}, "spins along b": {"Sc1": -0.006, "Sc2": -0.008, "Co": 0.04, "Ir1": 0.021, "Ir2": 0.011, "Ir3": 0.014}}}, "ground_state": {"method": "r²SCAN", "program": "dft", "energy_above_hull_meV_per_atom": 14, "magnetic_order": "ferrimagnetic"}, "notes_on_the_results": {"notes": ["Spin–orbit coupling is added to the collinear state by second variation. In r²SCAN the spin moments within atomic spheres are Sc1 −0.13, Sc2 −0.16, Co 1.31, Ir1 0.12, Ir2 −0.05 μB.", "The easiest direction is a. Spins along b cost 0.178 meV per magnetic atom more, and along c, the hardest, 3.401. The barrier between the first two is K = 0.29 MJ/m³, to within about 0.09 from the k-points and how they are summed.", "In meV per magnetic atom, the energy along b less that along a is made of +0.175 from spin–orbit coupling in second variation with smearing, +0.003 from removing the smearing and +0.000 from the dipolar fields between the atoms (without a sample's shape). Half the change in each element's spin–orbit energy is Sc −0.002, Co +0.004, Ir +0.139. That splits what two elements cause together equally between them, and would add up to the first part if second order were exact.", "Orbital moments are means over a site's atoms, projected on orthogonalised (Löwdin) atomic orbitals, in second variation, and positive where parallel to the atom's spin.", "The dipolar part is summed over the spin density of the run without spin–orbit coupling. It leaves out each atom's field on itself, taking an atom to be all the points that lie nearest to it.", "In its projected form, r²SCAN sees the spin density only along the direction that is being tested, so a tilt of the spins away from that direction has no exchange field.", "The finest k-mesh has 8,100 points. The directions' energies are summed on it by tetrahedra, which have no smearing but converge more slowly with the k-mesh. The density, the spin and orbital moments and the elements' shares have a Gaussian smearing of 0.1 eV. The PAW data and the cutoff, of 627 eV, are the defaults of the DFT code.", "The remaining notes are on the crystal's structure and ground state.", "Another structure of this formula, one built by analogy with a form of Sc₃RhIr₂, in space group P-3m1, lies 12 meV per atom below the crystal."]}, "run_times": {"this_property": ["r²SCAN single point (12 atoms, 300 k-points, spin-polarised): 64 s on 8 vCPUs (Intel Xeon).", "NumPy and SciPy, dipolar sum over the spin density: 10 s on 8 vCPUs (Intel Xeon).", "r²SCAN single point with force-theorem magnetic anisotropy, continued from the converged state, 2 runs (12 atoms, 300 k-points, spin-polarised): 12 min (2,400-point k-mesh for the non-self-consistent bands) and 28 min (8,100-point k-mesh for the non-self-consistent bands) on 8 vCPUs (Intel Xeon).", "Together these used 5.4 vCPU-hours."]}}